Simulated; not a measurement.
{"material": "PdGa₅ on AlGaN₂(000-1)", "family": "contacts to nitride semiconductors", "design": {"semiconductor": "AlGaN2", "face": "(000-1)", "contact": "PdGa5"}, "name": "PdGa₅ on AlGaN₂(000-1)", "semiconductor": "AlGaN2", "semiconductor_face": "(000-1)", "contact": "PdGa5", "contact_structure": "relaxed from COD 1522867", "contact_space_group": "I4/mcm", "spin": "none, so any magnetic order is left out", "terminating_element": null, "segregated_element": null, "method": "Periodic cells of alternating semiconductor and contact, each with two interfaces and its own orientation of the contact, which takes the strain. The learned potential PET-MAD chose each cell's endings and arrangement. Our DFT code then relaxed all but the semiconductor's middle in r²SCAN (PAW, 480 eV). A barrier joins r²SCAN's Fermi level to the bulk's HSE06 band edges through the electrostatic potential in that middle, with spin–orbit coupling in the valence edge. It is the named face's, and the interface energy is the mean of that face's and the opposite one's. The interface energy is against the bulk semiconductor and the strained contact, whose strain energy is the learned potential's, at the chemical potentials given, which are in the middle of any range that is left free, and against the pure element for any added atoms. That with no reservoir has each cell at the potentials that favour it least, of those that the two crystals allow with the difference between the two mixed elements held as given. A relaxation has settled once its forces are under 0.12 eV/Å and the next step promises under 0.03 eV, or once they are under 0.35 eV/Å and two steps have gained under 0.03 eV.", "check_against_measurements": {"summary": "This method failed its comparison with measurements on such contacts. Against published electron barriers of 13 contacts on GaN and AlN, it was 1.16 eV off (root mean square), though studies of n-type and p-type layers differ by more than that among themselves. Within one study, the difference between two contacts was 1.00 eV off, which is worse than the 0.42 eV of predicting none. AlGaN₂, BN, most compounds and interface energies are unchecked. That comparison came before the search was made to favour stoichiometric faces, and a rerun of most of its cases was still worse than predicting none. The calculated gaps of GaN and AlN are 3.15 and 5.61 eV, against a measured 3.43 (Liu et al., MRS Proceedings) and 6.02 (Physical Review B 82, 075208, 2010). So these values are this method's, and aren't known to be a real contact's.", "properties": {}}, "notes": ["across this face the ordered alloy is a stack of pure planes, and each face is tried with only three of its four endings, so which parent compound's layer the contact meets, and a surplus of up to a plane, needn't be a preference", "on this polar face the barrier is rough, as the potential's slope in the semiconductor's middle is followed in a straight line to the face", "every interface is clean and at 0 K; the search lets the outer 3 to 4 Å of each crystal mix, which for a reactive metal can take up most or all of the contact, as that may be only 11 Å thick", "the search is short and can miss the lowest arrangement, and the barriers have no image lowering or band bending", "the k-mesh is shifted to leave out the zone's centre, so states at a band's very edge aren't sampled; a negative barrier means that the Fermi level lies in the band, and its size is rough", "VASP supplied the band edges' small steps from the k-mesh to the true extrema, and the spin–orbit shift", "the two mixed elements' chemical potentials differ as the energies of formation of AlN and GaN do, or as nearly as the contact allows", "in choosing the cells, any more or less N than a stoichiometric face has was priced at whichever end of the semiconductor's range of chemical potentials favours it least", "AlGaN₂ is an ordered crystal, which stands for the alloy with equal parts", "the search could add or remove outer atoms, so the element that meets the contact needn't be the one that usually ends this face"], "electron_barrier_eV": 2.02, "hole_barrier_eV": 2.17, "hse06_band_gap_eV": 4.18, "interface_energy_J_per_m2": 1.35, "interface_energy_with_no_reservoir_J_per_m2": 1.5, "values_are": "means over the cells", "cells_without_a_result": 0, "barrier_standard_error_eV": 0.19, "barrier_standard_error_is": "from the 0.27 eV by which such a contact's cells usually scatter", "chemical_potentials_against_the_elements_eV": {"Al": -2.09, "Ga": -0.13, "N": -1.16, "Pd": -0.66}, "cells": [{"contact_face": "(103)", "contact_strains_percent": [0.4, -2.3], "area_angstrom2": 68.5, "formula": "Al32Ga77N66Pd10", "electron_barrier_eV": 1.88, "hole_barrier_eV": 2.3, "interface_energy_J_per_m2": 1.26, "rough_electron_barrier_at_the_opposite_face_eV": 1.64, "k_mesh": [4, 4, 1], "largest_force_eV_per_angstrom": 0.059, "relaxation_settled": true, "thickest_mixed_layer_angstrom": 0.0, "contact_atoms": 55, "contact_atoms_over_3.6_angstrom_from_the_semiconductors": 36, "structure_from_the_learned_potential": {"lattice_angstrom": [[-3.145, 5.448, 0.0], [-7.864, -8.172, 0.0], [0.101, -1.833, 34.742]], "species": ["Pd", "Ga", "Ga", "Ga", "Ga", "Ga", "Pd", "Ga", "Ga", "Ga", "Ga", "Ga", "Ga", "Pd", "N", "N", "Ga", "Ga", "Ga", "Ga", "N", "N", "N", "N", "Ga", "N", "N", "Ga", "N", "Ga", "N", "Ga", "Ga", "Al", "Al", "Al", "Al", "Al", "Al", "Al", "Al", "N", "N", "N", "N", "N", "N", "N", "N", "Ga", "Ga", "Ga", "Ga", "Ga", "Ga", "Ga", "Ga", "N", "N", "N", "N", "N", "N", "N", "N", "Al", "Al", "Al", "Al", "Al", "Al", "Al", "Al", "N", "N", "N", "N", "N", "N", "N", "N", "Ga", "Ga", "Ga", "Ga", "Ga", "Ga", "Ga", "Ga", "N", "N", "N", "N", "N", "N", "N", "N", "Al", "Al", "Al", "Al", "Al", "Al", "Al", "Al", "N", "N", "N", "N", "N", "N", "N", "N", "Ga", "Ga", "Ga", "Ga", "Ga", "Ga", "Ga", "Ga", "N", "N", "N", "N", "N", "N", "N", "N", "Al", "Al", "Al", "Al", "Al", "Al", "Al", "Al", "N", "N", "N", "N", "N", "N", "N", "N", "Ga", "Ga", "Ga", "Ga", "Ga", "Ga", "Ga", "Pd", "Ga", "Ga", "Pd", "Pd", "Ga", "Ga", "Ga", "Ga", "Ga", "Pd", "Ga", "Ga", "Ga", "Ga", "Ga", "Pd", "Ga", "Ga", "Ga", "Ga", "Ga", "Pd", "Ga", "Ga", "Ga", "Ga", "Ga", "Pd", "Ga", "Ga", "Ga", "Ga"], "cartesian_positions_angstrom": [[-6.928, 0.164, -12.993], [-4.328, 0.211, -12.79], [-8.391, -2.09, -12.848], [-3.905, -2.689, -12.604], [-1.557, -0.657, -12.611], [-7.716, -6.703, -12.707], [-8.204, -4.422, -11.618], [-5.95, 1.42, -10.551], [-7.644, -0.903, -10.624], [-4.484, -0.959, -10.397], [-6.146, -3.684, -10.523], [-9.678, -2.538, -10.481], [-2.336, 2.939, -10.3], [-1.16, 0.822, -10.625], [-6.141, -1.873, -9.851], [-4.59, -4.583, -9.83], [-4.938, 3.829, -10.245], [-6.256, -1.834, -7.92], [-4.677, -4.549, -7.909], [-1.566, 0.909, -8.1], [-4.742, 2.7, -7.275], [-7.861, -2.716, -7.297], [-1.595, 2.722, -7.296], [-4.689, -2.733, -7.269], [-7.884, -4.544, -7.765], [-6.288, -5.461, -7.317], [-6.277, -0.03, -7.258], [-4.725, 0.885, -7.963], [-0.018, 0.014, -7.286], [-9.454, -1.834, -8.007], [-3.128, 0.043, -7.289], [-3.198, 3.646, -7.917], [-3.147, -1.777, -7.944], [-7.864, -2.715, -5.367], [-6.278, -0.008, -5.364], [-4.726, 2.717, -5.366], [-6.282, -5.458, -5.374], [-4.706, -2.725, -5.37], [-3.138, 0.013, -5.386], [-9.452, -5.458, -5.37], [-0.01, 0.007, -5.386], [-9.438, -1.818, -4.822], [-4.717, -4.548, -4.823], [-3.142, -1.808, -4.818], [-7.865, -4.544, -4.847], [-6.29, -1.826, -4.816], [-4.716, 0.906, -4.811], [-3.152, 3.633, -4.825], [-1.572, 0.912, -4.811], [-9.436, -1.816, -2.846], [-4.718, -4.54, -2.846], [-3.145, -1.816, -2.846], [-7.864, -4.54, -2.846], [-6.291, -1.816, -2.846], [-4.718, 0.908, -2.846], [-3.145, 3.632, -2.846], [-1.573, 0.908, -2.846], [-7.864, -2.724, -2.178], [-6.291, 0.0, -2.178], [-4.718, 2.724, -2.178], [-6.291, -5.448, -2.178], [-4.718, -2.724, -2.178], [-3.145, 0.0, -2.178], [-9.436, -5.448, -2.178], [0.0, 0.0, -2.178], [-7.864, -2.724, -0.286], [-6.291, 0.0, -0.286], [-4.718, 2.724, -0.286], [-6.291, -5.448, -0.286], [-4.718, -2.724, -0.286], [-3.145, 0.0, -0.286], [-9.436, -5.448, -0.286], [0.0, 0.0, -0.286], [-9.436, -1.816, 0.286], [-4.718, -4.54, 0.286], [-3.145, -1.816, 0.286], [-7.864, -4.54, 0.286], [-6.291, -1.816, 0.286], [-4.718, 0.908, 0.286], [-3.145, 3.632, 0.286], [-1.573, 0.908, 0.286], [-9.436, -1.816, 2.252], [-4.718, -4.54, 2.252], [-3.145, -1.816, 2.252], [-7.864, -4.54, 2.252], [-6.291, -1.816, 2.252], [-4.718, 0.908, 2.252], [-3.145, 3.632, 2.252], [-1.573, 0.908, 2.252], [-7.864, -2.724, 2.919], [-6.291, 0.0, 2.919], [-4.718, 2.724, 2.919], [-6.291, -5.448, 2.919], [-4.718, -2.724, 2.919], [-3.145, 0.0, 2.919], [-9.436, -5.448, 2.919], [0.0, 0.0, 2.919], [-7.863, -2.725, 4.811], [-6.29, 0.001, 4.808], [-4.717, 2.725, 4.81], [-6.288, -5.447, 4.807], [-4.715, -2.723, 4.808], [-3.145, 0.0, 4.808], [-9.436, -5.448, 4.806], [-0.0, 0.001, 4.81], [-9.436, -1.814, 5.389], [-4.717, -4.538, 5.395], [-3.145, -1.815, 5.395], [-7.863, -4.545, 5.389], [-6.288, -1.816, 5.388], [-4.719, 0.906, 5.391], [-3.144, 3.631, 5.39], [-1.576, 0.909, 5.389], [-1.58, 0.915, 7.344], [-6.288, -1.816, 7.339], [-4.718, 0.908, 7.344], [-7.865, -4.555, 7.342], [-3.14, 3.634, 7.347], [-9.441, -1.81, 7.343], [-4.716, -4.534, 7.35], [-3.141, -1.812, 7.351], [-0.01, 0.008, 8.003], [-7.864, -2.733, 7.99], [-4.715, 2.721, 8.012], [-1.574, 2.723, 8.038], [-6.291, -0.002, 8.028], [-3.149, 0.004, 8.032], [-6.282, -5.441, 8.036], [-4.718, -2.717, 8.035], [-7.876, -2.754, 9.851], [-3.164, 5.43, 9.884], [-4.679, 2.736, 9.892], [-6.281, -0.005, 9.904], [-1.598, 2.732, 9.941], [-3.146, 0.007, 9.918], [-6.283, -5.448, 9.923], [-4.71, -2.699, 9.916], [-9.443, -1.827, 10.424], [-3.143, 3.654, 10.48], [-7.861, -4.563, 10.495], [-3.122, -1.806, 10.48], [-4.718, 0.906, 10.501], [-6.322, -1.828, 10.48], [-1.583, 0.909, 10.511], [-4.694, -4.519, 10.51], [-9.443, -2.152, 12.347], [-2.686, -1.906, 12.394], [-6.737, -2.026, 12.39], [-7.939, -4.495, 12.48], [-4.418, -4.318, 12.426], [-1.421, 0.742, 12.465], [-4.788, 1.113, 12.466], [-3.166, 4.036, 12.755], [-6.039, -5.617, 13.922], [-4.728, -2.325, 13.969], [-3.404, -0.111, 14.098], [-6.398, -0.334, 14.21], [-2.228, 2.242, 14.378], [-9.816, -3.138, 14.895], [-4.554, 3.911, 14.964], [-7.231, -2.911, 15.316], [-5.38, 1.585, 15.615], [-4.99, -4.126, 15.829], [-6.699, -6.186, 16.269], [-4.862, -1.496, 16.415], [-2.91, 0.384, 16.49], [-9.114, -5.421, 16.729], [-7.247, -0.839, 17.168], [-8.955, -2.871, 17.497], [-3.629, 4.797, 17.305], [-6.69, -4.03, 17.969], [-3.91, -3.718, 18.001], [-4.296, 2.251, 18.056], [-7.327, -6.49, 18.88], [-1.993, 1.07, 18.707], [-3.757, -1.017, 18.79], [-9.789, -4.518, 19.319], [-8.231, -2.225, 19.79], [-6.141, -0.324, 19.606], [-1.236, -1.076, 19.898], [-6.036, 2.316, 20.16], [-5.636, -3.529, 20.352], [-3.972, 0.76, 20.824], [-1.614, 1.688, 21.148], [-6.184, -5.876, 21.443]]}, "structure_relaxed_in_r2scan": {"lattice_angstrom": [[-3.145, 5.448, 0.0], [-7.864, -8.172, 0.0], [0.161, -1.726, 34.629]], "species": ["Pd", "Ga", "Ga", "Ga", "Ga", "Ga", "Pd", "Ga", "Ga", "Ga", "Ga", "Ga", "Ga", "Pd", "N", "N", "Ga", "Ga", "Ga", "Ga", "N", "N", "N", "N", "Ga", "N", "N", "Ga", "N", "Ga", "N", "Ga", "Ga", "Al", "Al", "Al", "Al", "Al", "Al", "Al", "Al", "N", "N", "N", "N", "N", "N", "N", "N", "Ga", "Ga", "Ga", "Ga", "Ga", "Ga", "Ga", "Ga", "N", "N", "N", "N", "N", "N", "N", "N", "Al", "Al", "Al", "Al", "Al", "Al", "Al", "Al", "N", "N", "N", "N", "N", "N", "N", "N", "Ga", "Ga", "Ga", "Ga", "Ga", "Ga", "Ga", "Ga", "N", "N", "N", "N", "N", "N", "N", "N", "Al", "Al", "Al", "Al", "Al", "Al", "Al", "Al", "N", "N", "N", "N", "N", "N", "N", "N", "Ga", "Ga", "Ga", "Ga", "Ga", "Ga", "Ga", "Ga", "N", "N", "N", "N", "N", "N", "N", "N", "Al", "Al", "Al", "Al", "Al", "Al", "Al", "Al", "N", "N", "N", "N", "N", "N", "N", "N", "Ga", "Ga", "Ga", "Ga", "Ga", "Ga", "Ga", "Pd", "Ga", "Ga", "Pd", "Pd", "Ga", "Ga", "Ga", "Ga", "Ga", "Pd", "Ga", "Ga", "Ga", "Ga", "Ga", "Pd", "Ga", "Ga", "Ga", "Ga", "Ga", "Pd", "Ga", "Ga", "Ga", "Ga", "Ga", "Pd", "Ga", "Ga", "Ga", "Ga"], "cartesian_positions_angstrom": [[-6.807, 0.042, -12.959], [-4.186, 0.09, -12.788], [-8.328, -2.152, -12.766], [-3.852, -2.813, -12.662], [-1.195, -0.859, -12.604], [-7.656, -6.632, -12.657], [-8.212, -4.461, -11.412], [-6.028, 1.602, -10.467], [-7.694, -0.83, -10.608], [-4.754, -0.606, -10.369], [-6.158, -3.591, -10.441], [-9.699, -2.48, -10.461], [-2.338, 2.955, -10.158], [-1.208, 0.812, -10.652], [-6.2, -1.778, -9.8], [-4.616, -4.518, -9.783], [-5.548, 4.066, -10.414], [-6.277, -1.814, -7.876], [-4.694, -4.545, -7.869], [-1.559, 0.906, -8.1], [-4.726, 2.701, -7.274], [-7.866, -2.732, -7.288], [-1.543, 2.717, -7.302], [-4.693, -2.716, -7.249], [-7.862, -4.535, -8.002], [-6.303, -5.461, -7.311], [-6.277, -0.008, -7.223], [-4.728, 0.89, -7.963], [-0.018, -0.006, -7.292], [-9.449, -1.834, -8.001], [-3.129, 0.035, -7.288], [-3.163, 3.624, -7.943], [-3.138, -1.792, -7.928], [-7.871, -2.732, -5.384], [-6.282, -0.002, -5.35], [-4.716, 2.719, -5.373], [-6.302, -5.456, -5.394], [-4.708, -2.72, -5.363], [-3.134, 0.015, -5.387], [-9.428, -5.452, -5.4], [-0.007, 0.001, -5.397], [-9.439, -1.819, -4.817], [-4.724, -4.545, -4.811], [-3.138, -1.807, -4.808], [-7.864, -4.543, -4.813], [-6.294, -1.824, -4.804], [-4.712, 0.908, -4.798], [-3.141, 3.629, -4.819], [-1.569, 0.913, -4.808], [-9.436, -1.816, -2.846], [-4.718, -4.54, -2.846], [-3.145, -1.816, -2.846], [-7.864, -4.54, -2.846], [-6.291, -1.816, -2.846], [-4.718, 0.908, -2.846], [-3.145, 3.632, -2.846], [-1.573, 0.908, -2.846], [-7.864, -2.724, -2.178], [-6.291, 0.0, -2.178], [-4.718, 2.724, -2.178], [-6.291, -5.448, -2.178], [-4.718, -2.724, -2.178], [-3.145, 0.0, -2.178], [-9.436, -5.448, -2.178], [0.0, 0.0, -2.178], [-7.864, -2.724, -0.286], [-6.291, 0.0, -0.286], [-4.718, 2.724, -0.286], [-6.291, -5.448, -0.286], [-4.718, -2.724, -0.286], [-3.145, 0.0, -0.286], [-9.436, -5.448, -0.286], [0.0, 0.0, -0.286], [-9.436, -1.816, 0.286], [-4.718, -4.54, 0.286], [-3.145, -1.816, 0.286], [-7.864, -4.54, 0.286], [-6.291, -1.816, 0.286], [-4.718, 0.908, 0.286], [-3.145, 3.632, 0.286], [-1.573, 0.908, 0.286], [-9.436, -1.816, 2.252], [-4.718, -4.54, 2.252], [-3.145, -1.816, 2.252], [-7.864, -4.54, 2.252], [-6.291, -1.816, 2.252], [-4.718, 0.908, 2.252], [-3.145, 3.632, 2.252], [-1.573, 0.908, 2.252], [-7.864, -2.724, 2.919], [-6.291, 0.0, 2.919], [-4.718, 2.724, 2.919], [-6.291, -5.448, 2.919], [-4.718, -2.724, 2.919], [-3.145, 0.0, 2.919], [-9.436, -5.448, 2.919], [0.0, 0.0, 2.919], [-7.871, -2.726, 4.816], [-6.298, -0.001, 4.814], [-4.724, 2.722, 4.816], [-6.295, -5.449, 4.813], [-4.724, -2.725, 4.814], [-3.154, -0.003, 4.812], [-9.444, -5.451, 4.811], [-0.007, -0.002, 4.815], [-9.444, -1.814, 5.387], [-4.725, -4.54, 5.397], [-3.155, -1.818, 5.392], [-7.87, -4.546, 5.385], [-6.297, -1.817, 5.39], [-4.727, 0.902, 5.388], [-3.152, 3.629, 5.383], [-1.585, 0.905, 5.381], [-1.596, 0.906, 7.341], [-6.303, -1.819, 7.35], [-4.731, 0.899, 7.35], [-7.877, -4.558, 7.346], [-3.153, 3.625, 7.348], [-9.455, -1.81, 7.35], [-4.729, -4.534, 7.363], [-3.157, -1.816, 7.357], [-0.024, 0.001, 7.984], [-7.88, -2.736, 7.982], [-4.731, 2.714, 7.997], [-1.584, 2.713, 8.015], [-6.305, -0.006, 8.028], [-3.161, -0.001, 8.027], [-6.296, -5.442, 8.032], [-4.732, -2.717, 8.036], [-7.907, -2.758, 9.857], [-3.183, 5.42, 9.875], [-4.701, 2.724, 9.889], [-6.306, -0.011, 9.922], [-1.616, 2.719, 9.927], [-3.163, 0.0, 9.931], [-6.315, -5.448, 9.937], [-4.734, -2.701, 9.935], [-9.473, -1.831, 10.402], [-3.161, 3.636, 10.427], [-7.898, -4.563, 10.486], [-3.136, -1.814, 10.473], [-4.737, 0.899, 10.493], [-6.355, -1.837, 10.479], [-1.598, 0.902, 10.5], [-4.72, -4.522, 10.507], [-9.526, -2.097, 12.342], [-2.671, -1.899, 12.392], [-6.799, -2.031, 12.396], [-8.074, -4.48, 12.485], [-4.456, -4.318, 12.434], [-1.384, 0.727, 12.452], [-4.807, 1.121, 12.462], [-3.157, 3.993, 12.705], [-6.143, -5.565, 13.878], [-4.726, -2.298, 13.892], [-3.362, -0.089, 14.075], [-6.377, -0.307, 14.134], [-2.269, 2.238, 14.351], [-9.815, -3.14, 14.859], [-4.503, 3.934, 14.96], [-7.175, -2.913, 15.212], [-5.331, 1.565, 15.544], [-4.917, -4.161, 15.795], [-6.622, -6.215, 16.251], [-4.793, -1.564, 16.37], [-2.892, 0.388, 16.497], [-9.042, -5.419, 16.636], [-7.17, -0.859, 17.066], [-8.817, -2.885, 17.497], [-3.516, 4.871, 17.29], [-6.542, -4.003, 17.897], [-3.725, -3.74, 17.922], [-4.164, 2.371, 17.989], [-7.271, -6.422, 18.845], [-1.902, 1.097, 18.71], [-3.653, -1.048, 18.722], [-9.647, -4.505, 19.315], [-8.238, -2.145, 19.815], [-6.078, -0.372, 19.484], [-1.102, -1.021, 19.918], [-5.891, 2.362, 20.092], [-5.531, -3.551, 20.264], [-3.95, 0.679, 20.704], [-1.712, 1.746, 21.282], [-6.094, -5.836, 21.497]]}}, {"contact_face": "(103)", "contact_strains_percent": [0.4, -2.3], "area_angstrom2": 68.5, "formula": "Al39Ga76N72Pd11", "electron_barrier_eV": 2.15, "hole_barrier_eV": 2.03, "interface_energy_J_per_m2": 1.44, "rough_electron_barrier_at_the_opposite_face_eV": 1.43, "k_mesh": [4, 4, 1], "largest_force_eV_per_angstrom": 0.086, "relaxation_settled": true, "thickest_mixed_layer_angstrom": 0.0, "contact_atoms": 55, "contact_atoms_over_3.6_angstrom_from_the_semiconductors": 36, "structure_from_the_learned_potential": {"lattice_angstrom": [[-3.145, 5.448, 0.0], [-7.864, -8.172, 0.0], [-1.629, 2.71, 36.658]], "species": ["Ga", "Pd", "Ga", "Ga", "Ga", "Ga", "Pd", "Ga", "Ga", "Ga", "Ga", "Ga", "Pd", "Pd", "Ga", "Ga", "Al", "Al", "Al", "Al", "N", "N", "N", "N", "N", "N", "N", "N", "Al", "Al", "Al", "Ga", "Ga", "Ga", "N", "Ga", "Ga", "N", "N", "Ga", "N", "N", "N", "N", "N", "Ga", "Ga", "Al", "Al", "Al", "Al", "Al", "Al", "Al", "Al", "N", "N", "N", "N", "N", "N", "N", "N", "Ga", "Ga", "Ga", "Ga", "Ga", "Ga", "Ga", "Ga", "N", "N", "N", "N", "N", "N", "N", "N", "Al", "Al", "Al", "Al", "Al", "Al", "Al", "Al", "N", "N", "N", "N", "N", "N", "N", "N", "Ga", "Ga", "Ga", "Ga", "Ga", "Ga", "Ga", "Ga", "N", "N", "N", "N", "N", "N", "N", "N", "Al", "Al", "Al", "Al", "Al", "Al", "Al", "Al", "N", "N", "N", "N", "N", "N", "N", "N", "Ga", "Ga", "Ga", "Ga", "Ga", "Ga", "Ga", "Ga", "N", "N", "N", "N", "N", "N", "N", "N", "Al", "Al", "Al", "Al", "Al", "Al", "Al", "Al", "N", "N", "N", "N", "N", "N", "N", "N", "Ga", "Ga", "Ga", "Ga", "Ga", "Ga", "Ga", "Pd", "Pd", "Pd", "Ga", "Ga", "Ga", "Ga", "Ga", "Ga", "Pd", "Ga", "Ga", "Ga", "Ga", "Ga", "Pd", "Ga", "Ga", "Ga", "Ga", "Ga", "Pd", "Ga", "Ga", "Ga", "Ga", "Ga", "Pd", "Ga", "Ga", "Ga", "Ga"], "cartesian_positions_angstrom": [[-3.771, 0.476, -15.365], [-1.149, 1.036, -15.087], [-7.252, -5.23, -15.238], [-0.773, -1.005, -13.271], [-2.22, -3.108, -14.185], [-7.681, -0.53, -14.306], [-7.984, -2.96, -13.556], [-1.575, 3.14, -13.299], [-5.397, -2.463, -13.809], [-7.012, -7.277, -12.975], [-5.084, -0.071, -13.032], [-2.672, 0.924, -12.975], [-3.085, -1.58, -12.419], [-3.96, -4.178, -12.646], [-6.436, -4.783, -12.86], [-4.792, 2.763, -10.522], [-7.86, -8.163, -10.5], [-3.149, 0.009, -10.369], [-6.289, 0.03, -10.464], [-4.681, -2.735, -10.48], [-7.882, -4.55, -9.962], [-4.708, -4.535, -9.846], [-3.132, 3.643, -9.958], [-4.715, 0.915, -9.88], [-1.557, 0.906, -9.9], [-6.298, -1.832, -10.045], [-3.212, -1.776, -9.769], [-9.398, -1.839, -9.962], [-9.454, -5.475, -10.51], [-7.86, -2.762, -10.658], [-6.269, -5.452, -10.399], [-4.719, 0.921, -7.891], [-3.15, 3.628, -7.938], [-1.558, 0.913, -7.899], [-9.438, -5.44, -7.297], [-3.154, -1.811, -7.823], [-6.294, -1.827, -7.973], [-7.852, -2.728, -7.306], [-6.304, -5.462, -7.307], [-9.421, -1.834, -7.946], [-3.139, 0.023, -7.263], [-4.709, 2.73, -7.264], [-6.283, -0.02, -7.29], [-4.742, -2.723, -7.264], [0.012, -0.007, -7.301], [-4.714, -4.541, -7.871], [-7.872, -4.537, -7.948], [-7.859, -2.726, -5.383], [-6.289, -0.009, -5.372], [-4.71, 2.726, -5.357], [-6.296, -5.455, -5.384], [-4.73, -2.725, -5.358], [-3.142, 0.01, -5.358], [-9.432, -5.444, -5.378], [0.008, -0.002, -5.379], [-9.432, -1.82, -4.828], [-4.72, -4.547, -4.827], [-3.147, -1.816, -4.822], [-7.862, -4.541, -4.826], [-6.297, -1.818, -4.813], [-4.721, 0.908, -4.816], [-3.14, 3.633, -4.818], [-1.565, 0.91, -4.822], [-9.436, -1.816, -2.846], [-4.718, -4.54, -2.846], [-3.145, -1.816, -2.846], [-7.864, -4.54, -2.846], [-6.291, -1.816, -2.846], [-4.718, 0.908, -2.846], [-3.145, 3.632, -2.846], [-1.573, 0.908, -2.846], [-7.864, -2.724, -2.178], [-6.291, 0.0, -2.178], [-4.718, 2.724, -2.178], [-6.291, -5.448, -2.178], [-4.718, -2.724, -2.178], [-3.145, 0.0, -2.178], [-9.436, -5.448, -2.178], [0.0, 0.0, -2.178], [-7.864, -2.724, -0.286], [-6.291, 0.0, -0.286], [-4.718, 2.724, -0.286], [-6.291, -5.448, -0.286], [-4.718, -2.724, -0.286], [-3.145, 0.0, -0.286], [-9.436, -5.448, -0.286], [0.0, 0.0, -0.286], [-9.436, -1.816, 0.286], [-4.718, -4.54, 0.286], [-3.145, -1.816, 0.286], [-7.864, -4.54, 0.286], [-6.291, -1.816, 0.286], [-4.718, 0.908, 0.286], [-3.145, 3.632, 0.286], [-1.573, 0.908, 0.286], [-9.436, -1.816, 2.252], [-4.718, -4.54, 2.252], [-3.145, -1.816, 2.252], [-7.864, -4.54, 2.252], [-6.291, -1.816, 2.252], [-4.718, 0.908, 2.252], [-3.145, 3.632, 2.252], [-1.573, 0.908, 2.252], [-7.864, -2.724, 2.919], [-6.291, 0.0, 2.919], [-4.718, 2.724, 2.919], [-6.291, -5.448, 2.919], [-4.718, -2.724, 2.919], [-3.145, 0.0, 2.919], [-9.436, -5.448, 2.919], [0.0, 0.0, 2.919], [-7.861, -2.725, 4.809], [-6.289, -0.001, 4.809], [-4.716, 2.724, 4.809], [-6.29, -5.447, 4.809], [-4.716, -2.722, 4.809], [-3.144, 0.001, 4.811], [-9.436, -5.446, 4.809], [0.0, 0.0, 4.809], [-9.437, -1.818, 5.386], [-4.717, -4.54, 5.384], [-3.142, -1.816, 5.392], [-7.866, -4.542, 5.392], [-6.291, -1.818, 5.391], [-4.718, 0.908, 5.391], [-3.146, 3.632, 5.397], [-1.572, 0.911, 5.392], [-9.432, -1.82, 7.338], [-1.572, 0.919, 7.346], [-4.712, -4.534, 7.336], [-7.87, -4.539, 7.349], [-3.148, 3.633, 7.355], [-4.722, 0.906, 7.347], [-3.14, -1.818, 7.349], [-6.293, -1.82, 7.35], [-6.287, -5.449, 8.0], [-7.865, -8.164, 8.024], [-7.871, -2.728, 8.021], [-1.579, 2.729, 8.042], [-3.142, 0.005, 8.012], [-4.712, -2.722, 8.014], [-4.715, 2.718, 8.038], [-6.296, -0.002, 8.016], [-6.273, -5.447, 9.866], [-7.86, -8.146, 9.9], [-3.138, 0.008, 9.885], [-7.847, -2.722, 9.918], [-1.579, 2.734, 9.935], [-4.727, 2.708, 9.925], [-4.724, -2.7, 9.904], [-6.308, -0.03, 9.903], [-9.424, -1.809, 10.495], [-7.851, -4.554, 10.468], [-3.16, 3.652, 10.508], [-1.578, 0.924, 10.508], [-6.294, -1.83, 10.455], [-4.71, -4.525, 10.474], [-3.134, -1.805, 10.475], [-4.733, 0.879, 10.485], [-7.539, -4.643, 12.394], [-3.317, 3.93, 12.443], [-4.908, -4.338, 12.414], [-9.355, -1.546, 12.484], [-4.793, 0.401, 12.386], [-1.502, 0.778, 12.495], [-3.086, -1.565, 12.438], [-6.452, -2.167, 12.642], [-9.411, -5.253, 13.898], [-6.147, 1.95, 13.981], [-3.661, 1.777, 14.273], [-7.038, -0.427, 14.351], [-8.11, -3.003, 14.438], [-5.134, -2.374, 14.786], [-2.83, 4.98, 15.059], [-4.354, -0.201, 15.829], [-1.82, 0.696, 15.742], [-7.807, -5.611, 15.797], [-2.014, -1.898, 15.938], [-6.637, 1.328, 16.411], [-8.566, -0.819, 16.414], [-2.828, 2.773, 16.974], [-8.745, -3.366, 16.999], [-6.127, -3.079, 17.073], [-7.841, -7.587, 17.762], [-2.573, 0.082, 17.981], [-5.537, -0.584, 18.105], [-7.361, -5.143, 18.469], [-4.68, -4.714, 18.528], [-2.872, -2.664, 18.61], [-7.82, -1.881, 18.995], [-9.76, -4.088, 19.232], [-3.622, 2.016, 19.666], [-5.397, -2.613, 19.951], [-3.746, -0.564, 20.018], [-1.106, 0.041, 20.305], [-6.013, 0.63, 20.515], [-5.839, -5.365, 20.649], [-8.474, -5.828, 21.177]]}, "structure_relaxed_in_r2scan": {"lattice_angstrom": [[-3.145, 5.448, 0.0], [-7.864, -8.172, 0.0], [-1.67, 2.648, 36.672]], "species": ["Ga", "Pd", "Ga", "Ga", "Ga", "Ga", "Pd", "Ga", "Ga", "Ga", "Ga", "Ga", "Pd", "Pd", "Ga", "Ga", "Al", "Al", "Al", "Al", "N", "N", "N", "N", "N", "N", "N", "N", "Al", "Al", "Al", "Ga", "Ga", "Ga", "N", "Ga", "Ga", "N", "N", "Ga", "N", "N", "N", "N", "N", "Ga", "Ga", "Al", "Al", "Al", "Al", "Al", "Al", "Al", "Al", "N", "N", "N", "N", "N", "N", "N", "N", "Ga", "Ga", "Ga", "Ga", "Ga", "Ga", "Ga", "Ga", "N", "N", "N", "N", "N", "N", "N", "N", "Al", "Al", "Al", "Al", "Al", "Al", "Al", "Al", "N", "N", "N", "N", "N", "N", "N", "N", "Ga", "Ga", "Ga", "Ga", "Ga", "Ga", "Ga", "Ga", "N", "N", "N", "N", "N", "N", "N", "N", "Al", "Al", "Al", "Al", "Al", "Al", "Al", "Al", "N", "N", "N", "N", "N", "N", "N", "N", "Ga", "Ga", "Ga", "Ga", "Ga", "Ga", "Ga", "Ga", "N", "N", "N", "N", "N", "N", "N", "N", "Al", "Al", "Al", "Al", "Al", "Al", "Al", "Al", "N", "N", "N", "N", "N", "N", "N", "N", "Ga", "Ga", "Ga", "Ga", "Ga", "Ga", "Ga", "Pd", "Pd", "Pd", "Ga", "Ga", "Ga", "Ga", "Ga", "Ga", "Pd", "Ga", "Ga", "Ga", "Ga", "Ga", "Pd", "Ga", "Ga", "Ga", "Ga", "Ga", "Pd", "Ga", "Ga", "Ga", "Ga", "Ga", "Pd", "Ga", "Ga", "Ga", "Ga"], "cartesian_positions_angstrom": [[-3.777, 0.523, -15.432], [-1.131, 1.051, -15.16], [-7.253, -5.208, -15.306], [-0.794, -1.182, -13.476], [-2.351, -3.171, -14.265], [-7.737, -0.535, -14.311], [-7.985, -2.961, -13.552], [-1.58, 3.129, -13.248], [-5.396, -2.484, -13.753], [-7.092, -7.362, -12.994], [-5.069, -0.055, -13.065], [-2.552, 0.799, -13.062], [-3.126, -1.596, -12.463], [-3.97, -4.225, -12.622], [-6.461, -4.823, -12.879], [-4.824, 2.764, -10.603], [-7.859, -8.153, -10.539], [-3.156, -0.022, -10.396], [-6.291, 0.041, -10.485], [-4.664, -2.728, -10.488], [-7.879, -4.541, -9.957], [-4.721, -4.537, -9.822], [-3.135, 3.652, -9.973], [-4.711, 0.909, -9.882], [-1.566, 0.905, -9.914], [-6.299, -1.825, -10.026], [-3.211, -1.78, -9.721], [-9.404, -1.828, -9.959], [-9.45, -5.468, -10.532], [-7.862, -2.748, -10.703], [-6.27, -5.44, -10.42], [-4.713, 0.925, -7.923], [-3.157, 3.631, -7.982], [-1.562, 0.913, -7.935], [-9.439, -5.434, -7.301], [-3.153, -1.808, -7.824], [-6.29, -1.821, -8.004], [-7.851, -2.721, -7.302], [-6.307, -5.46, -7.294], [-9.419, -1.828, -7.975], [-3.136, 0.032, -7.243], [-4.702, 2.73, -7.251], [-6.279, -0.017, -7.28], [-4.749, -2.719, -7.244], [0.013, -0.003, -7.301], [-4.712, -4.535, -7.884], [-7.869, -4.529, -7.975], [-7.86, -2.722, -5.397], [-6.288, -0.008, -5.381], [-4.709, 2.726, -5.366], [-6.298, -5.454, -5.392], [-4.733, -2.723, -5.362], [-3.141, 0.014, -5.362], [-9.435, -5.441, -5.396], [0.006, -0.001, -5.395], [-9.434, -1.819, -4.817], [-4.721, -4.546, -4.814], [-3.147, -1.813, -4.808], [-7.864, -4.537, -4.817], [-6.299, -1.816, -4.799], [-4.722, 0.909, -4.8], [-3.14, 3.636, -4.807], [-1.563, 0.915, -4.811], [-9.436, -1.816, -2.846], [-4.718, -4.54, -2.846], [-3.145, -1.816, -2.846], [-7.864, -4.54, -2.846], [-6.291, -1.816, -2.846], [-4.718, 0.908, -2.846], [-3.145, 3.632, -2.846], [-1.573, 0.908, -2.846], [-7.864, -2.724, -2.178], [-6.291, 0.0, -2.178], [-4.718, 2.724, -2.178], [-6.291, -5.448, -2.178], [-4.718, -2.724, -2.178], [-3.145, 0.0, -2.178], [-9.436, -5.448, -2.178], [0.0, 0.0, -2.178], [-7.864, -2.724, -0.286], [-6.291, 0.0, -0.286], [-4.718, 2.724, -0.286], [-6.291, -5.448, -0.286], [-4.718, -2.724, -0.286], [-3.145, 0.0, -0.286], [-9.436, -5.448, -0.286], [0.0, 0.0, -0.286], [-9.436, -1.816, 0.286], [-4.718, -4.54, 0.286], [-3.145, -1.816, 0.286], [-7.864, -4.54, 0.286], [-6.291, -1.816, 0.286], [-4.718, 0.908, 0.286], [-3.145, 3.632, 0.286], [-1.573, 0.908, 0.286], [-9.436, -1.816, 2.252], [-4.718, -4.54, 2.252], [-3.145, -1.816, 2.252], [-7.864, -4.54, 2.252], [-6.291, -1.816, 2.252], [-4.718, 0.908, 2.252], [-3.145, 3.632, 2.252], [-1.573, 0.908, 2.252], [-7.864, -2.724, 2.919], [-6.291, 0.0, 2.919], [-4.718, 2.724, 2.919], [-6.291, -5.448, 2.919], [-4.718, -2.724, 2.919], [-3.145, 0.0, 2.919], [-9.436, -5.448, 2.919], [0.0, 0.0, 2.919], [-7.864, -2.727, 4.816], [-6.29, -0.004, 4.816], [-4.716, 2.722, 4.817], [-6.294, -5.45, 4.815], [-4.717, -2.723, 4.816], [-3.143, -0.001, 4.819], [-9.438, -5.449, 4.818], [-0.002, -0.002, 4.819], [-9.439, -1.819, 5.379], [-4.72, -4.542, 5.369], [-3.14, -1.818, 5.386], [-7.868, -4.544, 5.386], [-6.292, -1.821, 5.38], [-4.716, 0.906, 5.384], [-3.147, 3.63, 5.396], [-1.572, 0.909, 5.392], [-9.435, -1.822, 7.343], [-1.57, 0.917, 7.363], [-4.716, -4.536, 7.327], [-7.875, -4.541, 7.356], [-3.146, 3.626, 7.369], [-4.716, 0.902, 7.35], [-3.132, -1.822, 7.355], [-6.293, -1.828, 7.35], [-6.288, -5.448, 7.982], [-7.862, -8.171, 8.017], [-7.873, -2.729, 8.003], [-1.576, 2.727, 8.044], [-3.138, -0.002, 8.007], [-4.707, -2.727, 7.988], [-4.712, 2.71, 8.034], [-6.298, -0.003, 7.974], [-6.279, -5.442, 9.865], [-7.862, -8.161, 9.912], [-3.134, -0.002, 9.9], [-7.856, -2.72, 9.919], [-1.58, 2.732, 9.964], [-4.728, 2.688, 9.944], [-4.721, -2.711, 9.891], [-6.316, -0.036, 9.865], [-9.428, -1.802, 10.476], [-7.849, -4.542, 10.456], [-3.167, 3.638, 10.514], [-1.574, 0.917, 10.495], [-6.292, -1.833, 10.385], [-4.704, -4.531, 10.446], [-3.136, -1.818, 10.465], [-4.747, 0.848, 10.466], [-7.501, -4.583, 12.399], [-3.406, 3.874, 12.475], [-4.89, -4.343, 12.409], [-9.47, -1.454, 12.451], [-4.919, 0.244, 12.337], [-1.349, 0.777, 12.497], [-3.126, -1.593, 12.444], [-6.303, -2.129, 12.584], [-9.393, -5.202, 13.905], [-5.999, 1.93, 13.97], [-3.486, 1.541, 13.948], [-6.989, -0.439, 14.298], [-8.297, -2.87, 14.2], [-5.038, -2.356, 14.723], [-2.919, 4.792, 15.181], [-4.419, -0.082, 15.785], [-1.811, 0.728, 15.725], [-7.766, -5.62, 15.748], [-2.044, -1.897, 15.883], [-6.705, 1.346, 16.359], [-8.554, -0.799, 16.328], [-2.846, 2.713, 16.969], [-8.725, -3.346, 16.904], [-6.122, -3.061, 17.015], [-7.793, -7.534, 17.749], [-2.535, 0.018, 17.932], [-5.557, -0.608, 18.077], [-7.322, -5.101, 18.451], [-4.69, -4.735, 18.5], [-2.895, -2.65, 18.539], [-7.828, -1.884, 18.964], [-9.738, -4.083, 19.179], [-3.669, 2.021, 19.565], [-5.404, -2.623, 19.947], [-3.759, -0.539, 19.947], [-1.134, 0.042, 20.305], [-6.027, 0.679, 20.533], [-5.735, -5.396, 20.694], [-8.438, -5.811, 21.096]]}}], "notes_on_the_results": {"notes": ["the search could add or remove atoms at the chemical potentials given, as if from a reservoir, and the interface energy includes what that gained; had the two crystals been their only source, with pure elements left over or the alloy's proportions shifted, the same cells would give 1.50 J/m², or less if those elements reacted in turn"]}, "run_times": ["structure search with the learned potential PET-MAD, 2 runs (185 to 198 atoms): 561 to 651 s each on 16 vCPUs (Intel Xeon).", "r²SCAN relaxation in our DFT code, 2 runs (185 to 198 atoms): 414 to 452 s each on 16 vCPUs (AMD EPYC).", "r²SCAN single point in our DFT code (185 atoms): 1,175 s on 16 vCPUs (AMD EPYC).", "r²SCAN single point in our DFT code (198 atoms): 340 s on 16 vCPUs (AMD EPYC)."]}